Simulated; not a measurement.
{"formula": "CuIn5Te8", "space_group": "P-42m", "property": "electric field gradients and quadrupole couplings", "method": {"name": "r²SCAN+rVV10", "program": "dft", "known_error": "In our tests on 74 crystals, 83 quadrupole couplings of various elements lay typically 10% from the measured ones, and within 25% four times in five, though small ones can be far off."}, "notes": ["The gradients are for atoms at rest. Vzz is the tensor's principal value of largest size. A coupling is the size of eQVzz/h, for the isotope's tabulated quadrupole moment Q (Stone, IAEA, INDC(NDS)-0833, 2021). A site's number counts its element's sites in the structure's order.", "Spin–orbit coupling is left out, which can move the gradients at and beside In and Te. In our tests it moved some heavy elements' by next to nothing, and Bi's in Bi₂Se₃ by over half.", "The remaining notes are on the crystal's structure and ground state.", "r²SCAN+rVV10 puts Cu's and Ag's filled d levels too high, so such a compound's gap is typically 0.6 to 1.1 eV too narrow, and can close.", "With spin–orbit coupling a gap in r²SCAN+rVV10 is usually too narrow, so it needn't be nearer the real one than the gap without."], "caution": "Some of these results are doubtful; see the notes after them.", "structure": {"cell": {"a": 6.21, "c": 12.395}, "sites": [["Cu", "1a", 0, 0, 0], ["In", "1b", 0.5, 0.5, 0.5], ["In", "4m", 0, 0.5, 0.2382], ["Te", "4n", 0.2244, 0.2244, 0.3845], ["Te", "4n", 0.258, 0.258, 0.8984]], "relaxed_in": "r²SCAN+rVV10", "starting_structure": "a guess, made by putting other elements into another crystal's structure, and relaxing or resizing it with learned potentials"}, "values": {"sites": {"Cu": {"Vzz_1e21_V_per_m2": -0.85, "asymmetry": 0.0, "Vzz_axis": "along c", "isotope": "63Cu", "quadrupole_coupling_size_MHz": 4.51, "highest_NQR_line_MHz": 2.26}, "In1": {"Vzz_1e21_V_per_m2": 1.61, "asymmetry": 0.0, "isotope": "115In", "quadrupole_coupling_size_MHz": 30.0, "highest_NQR_line_MHz": 4.99}, "In2": {"Vzz_1e21_V_per_m2": 6.17, "asymmetry": 0.92, "isotope": "115In", "quadrupole_coupling_size_MHz": 115, "highest_NQR_line_MHz": 17.8}, "Te1": {"Vzz_1e21_V_per_m2": -21.0, "asymmetry": 0.47}, "Te2": {"Vzz_1e21_V_per_m2": -39.7, "asymmetry": 0.35}}}, "ground_state": {"method": "r²SCAN+rVV10", "program": "dft", "energy_above_hull_meV_per_atom": 7, "magnetic_order": "none"}, "notes_on_the_results": {"notes": ["By Löwdin's projections, Cu's d orbitals hold 9.82 electrons, and dxy + dx²−y² − (dxz + dyz)/2 − dz² is −0.04, with z along the axis of Vzz. These counts move charge from anions to cations, so they compare only between sites with like neighbours, and to about 0.03 electron. A positive imbalance makes Vzz more positive, but uneven p orbitals, which aren't counted, often outweigh it.", "Where the asymmetry is near 1, Vzz's sign and axis say little.", "The remaining notes are on the crystal's structure and ground state.", "The crystal lies 7 meV per atom above another structure of this formula, one from the Materials Project in space group C2."]}, "run_times": {"this_property": ["r²SCAN+rVV10 single point with electric field gradients (14 atoms, 72 k-points): 61 s on 4 vCPUs (AMD EPYC).", "r²SCAN+rVV10 single point (14 atoms, 72 k-points): 72 s on 4 vCPUs (AMD EPYC).", "Together these used 8.9 vCPU-minutes."]}}